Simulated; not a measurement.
{"formula": "C6H10Cl4CuN8", "space_group": "P2_1/c", "property": "refractive index and optical absorption", "method": {"name": "r²SCAN+rVV10 by independent particles, moved to HSE06's gap, without excitons, local fields, phonons or spin–orbit coupling", "program": "dft", "known_error": "We have no test on magnets, and in our tests on 54 other crystals with direct gaps over 1.2 eV, it missed the refractive index measured below the gap by 3% on average."}, "notes": ["The onsets share the error of HSE06's gap. In our tests on 44 magnetic insulators of 3d metals, HSE06 missed the measured gap, mostly an edge of absorption, by 0.7 eV on average, and was usually too wide.", "Coordinates of k are in the reciprocal axes of the conventional cell.", "The remaining notes are on the crystal's structure and ground state.", "Without a U, the gap in r²SCAN+rVV10 of a compound with moments on an open d shell can be several times too narrow.", "r²SCAN+rVV10 can choose the wrong magnetic order, or give one to a crystal that really has none."], "caution": "Some of these results are doubtful; see the notes after them.", "values": {"refractive_index_at_long_wavelengths": 1.73, "electronic_permittivity": 2.99, "refractive_index_at_589_nm": 1.76, "refractive_index_at_589_nm_by_polarisation": {"at 9° from c": 1.68, "nearly perpendicular to the bc plane": 1.76, "along b": 1.84}, "birefringence_at_long_wavelengths": 0.162, "birefringence_at_589_nm": 0.161, "abbe_number": 28, "onset_of_direct_absorption_at_1_per_μm_eV": 3.62, "onset_above_band_gap_eV": 0.45, "onset_of_direct_absorption_at_10_per_μm_eV": 3.62, "direct_absorption_at_589_nm_per_μm": 0, "efficiency_of_an_ideal_solar_cell_0.5_μm_thick_by_direct_absorption_percent": 0.7}, "structure": {"cell": {"a": 13.652, "b": 6.664, "c": 7.116, "beta": 97.52}, "sites": [["Cu", "2a", 0, 0, 0], ["C", "4e", 0.138, 0.1548, 0.5296], ["C", "4e", 0.2811, 0.5797, 0.1173], ["C", "4e", 0.3821, 0.5631, 0.052], ["N", "4e", 0.1255, 0.1501, 0.0479], ["N", "4e", 0.2123, 0.0727, 0.1296], ["N", "4e", 0.2311, 0.114, 0.5996], ["N", "4e", 0.2764, 0.2145, 0.1619], ["H", "4e", 0.085, 0.0458, 0.4677], ["H", "4e", 0.2332, 0.6857, 0.0324], ["H", "4e", 0.2872, 0.626, 0.2654], ["H", "4e", 0.3775, 0.5129, 0.9055], ["H", "4e", 0.431, 0.0348, 0.6437], ["Cl", "4e", 0.067, 0.7111, 0.294], ["Cl", "4e", 0.437, 0.6921, 0.564]], "relaxed_in": "r²SCAN+rVV10", "starting_structure": "a measured one from the Crystallography Open Database"}, "ground_state": {"method": "r²SCAN+rVV10", "program": "dft", "energy_above_hull_meV_per_atom": 335, "magnetic_order": "ferromagnetic", "kind_of_order_is_decided_in_this_method": false}, "notes_on_the_results": {"notes": ["Every transition is moved up by 1.88 eV, which makes the least direct gap 3.62 eV, as in HSE06. The band gap in HSE06 is 3.17 eV, and without a phonon or the flip of a spin nothing is absorbed between the two.", "The transition across r²SCAN+rVV10's least direct gap, at a point near k = (0.33, 0.27, 0.13), is weak: its Kane energy 2|p|²/m is 0.27 eV, as a mean over polarisations. No transition at that point up to 3.0 eV higher has a mean Kane energy of 1 eV. But absorption is strong just above that gap, so the transition across the least direct gap doesn't describe the edge.", "Some polarisation reaches 1 per μm at 3.62 eV, and at 5.56 eV all of them do, a spread of 1.95 eV. The first polarisation lies at 10° from c and the last at 48° from a, 59° apart. In between, the strongest absorption falls back to 1.6 per μm, at 5.16 eV.", "Up to 11 eV, the mean ε₂, smoothed by 0.1 eV, has 5 peaks, of which the lowest in energy and the most prominent are 1.0 at 3.7 eV, 0.94 at 4.8 eV, 0.61 at 5.6 eV and 2.9 at 8.5 eV.", "Sunlight (AM1.5G) offers 1.1 mA/cm² above the band gap of 3.17 eV, of which a film 500 nm thick on a mirror, with no reflection at its front, absorbs 0.3 by direct transitions. With only the radiative loss of a perfect absorber with that gap, a film's efficiency would be 0.7%. That is as uncertain as the absorption near the edge.", "The shift exceeds the gap that it corrects, so the strength of the absorption near the edge is uncertain. Where that absorption is strong, the index is uncertain too, even at long wavelengths. In a magnet one shift for all transitions is crude, and those within an ion's own shell, which colour many such crystals, are missing. Local fields, which are strong in a molecule or a molecular ion, would lower the index most along its bonds, and can halve the birefringence.", "The remaining notes are on the crystal's structure and ground state.", "The magnetic order is undecided, since the lowest states are too close to rank with confidence."]}, "run_times": {"this_property": ["HSE06 single point with band energies (58 atoms, 12 k-points, bands at 8 k-points, spin-polarised): 2.5 min on 16 vCPUs (Intel Xeon).", "r²SCAN+rVV10 single point with independent-particle optics (58 atoms, 64 k-points, 271 bands, k·p interpolation between the k-points, spin-polarised): 3.3 min on 16 vCPUs (Intel Xeon).", "r²SCAN+rVV10 single point with independent-particle optics (58 atoms, 64 k-points, 1 k-point for the optics, 77 empty bands, spin-polarised): 2.3 min on 16 vCPUs (Intel Xeon).", "Together these used 2.2 vCPU-hours."]}}